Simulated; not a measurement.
{"formula": "AgCrS2", "space_group": "R3m", "property": "refractive index and optical absorption", "method": {"name": "r²SCAN by independent particles, moved to HSE06's gap, without excitons, local fields, phonons or spin–orbit coupling", "program": "dft", "known_error": "We have no test on magnets, and in our tests on 54 other crystals with direct gaps over 1.2 eV, it missed the refractive index measured below the gap by 3% on average."}, "notes": ["In a magnet one shift for all transitions is crude, and those within an ion's own shell, which colour many such crystals, are missing.", "HSE06 can open a false gap in a magnetic chalcogenide, pnictide or intermetallic compound of V, Cr, Fe, Co or Ni that is really a metal, or make a real gap far too wide: in one of our tests three times the measured one.", "The onsets share the error of HSE06's gap. In our tests on 44 magnetic insulators of 3d metals, HSE06 missed the measured gap, mostly an edge of absorption, by 0.7 eV on average, and was usually too wide.", "The remaining notes are on the crystal's structure and ground state.", "A real form can lie above another if it is made at high pressure or temperature. DFT can also misrank two forms, as r²SCAN puts rutile above anatase, and hcp Co above bcc.", "r²SCAN can choose the wrong magnetic order, or give one to a crystal that really has none."], "caution": "Some of these results are doubtful; see the notes after them.", "structure": {"cell": {"a": 3.529, "c": 20.385}, "sites": [["Ag", "3a", 0, 0, 0], ["Cr", "3a", 0, 0, 0.1536], ["S", "3a", 0, 0, 0.4207], ["S", "3a", 0, 0, 0.8816]], "relaxed_in": "r²SCAN", "starting_structure": "a measured one from the Crystallography Open Database"}, "values": {"refractive_index_at_long_wavelengths": 2.9, "electronic_permittivity": 8.42, "refractive_index_at_589_nm": 3.3, "refractive_index_at_589_nm_by_polarisation": {"across c": 3.27, "along c": 3.36}, "birefringence_at_long_wavelengths": 0.077, "birefringence_at_589_nm": 0.089, "abbe_number": null, "onset_of_direct_absorption_at_1_per_μm_eV": 2.57, "onset_above_band_gap_eV": 0.53, "onset_of_direct_absorption_at_10_per_μm_eV": 2.63, "direct_absorption_at_589_nm_per_μm": 0, "efficiency_of_an_ideal_solar_cell_0.5_μm_thick_by_direct_absorption_percent": 8.5}, "ground_state": {"method": "r²SCAN", "program": "dft", "energy_above_hull_meV_per_atom": 13, "magnetic_order": "antiferromagnetic"}, "notes_on_the_results": {"notes": ["Every transition is moved up by 0.84 eV, which makes the least direct gap 2.57 eV, as in HSE06. The band gap in HSE06 is 2.04 eV, and without phonons nothing is absorbed between the two.", "The transition across r²SCAN's least direct gap is allowed: its Kane energy 2|p|²/m is 1.2 eV, as a mean over polarisations (0.82 across c and 2.0 along c). That is summed over the 2 transitions within about 0.03 eV of the lowest.", "Up to 10 eV, the mean ε₂, smoothed, has peaks of 12 at 4.0 eV and 8.8 at 5.3 eV.", "The mean index rises by 0.7423 from 656 to 486 nm, for an Abbe number of 3.1, which doesn't count, since the crystal absorbs at or near those wavelengths.", "Sunlight (AM1.5G) offers 13.7 mA/cm² above the band gap of 2.04 eV, of which a film 500 nm thick on a mirror, with no reflection at its front, absorbs 5.4. With only the radiative loss of a perfect absorber with that gap, a film's efficiency would be 8.5%. That counts only direct absorption. With so indirect a gap a real film also absorbs with a phonon's help, as silicon does, and could be far more efficient.", "The remaining notes are on the crystal's structure and ground state.", "The crystal lies 13 meV per atom above another structure of this formula, one built by analogy with a form of AuCrS₂, in space group R-3m.", "Without a U, the gap in r²SCAN of a compound with moments on an open d shell can be several times too narrow."]}, "run_times": {"this_property": ["HSE06 single point with band energies (8 atoms, 64 k-points, bands at 4 k-points, spin-polarised): 71 s on 16 vCPUs (Intel Xeon).", "r²SCAN single point with independent-particle optics, 2 runs (8 atoms, 800 k-points, spin-polarised): 29 s (1 k-point for the optics, 24 empty bands) and 1.8 min (40 empty bands) on 16 vCPUs (AMD EPYC).", "Together these used 55 vCPU-minutes."]}}